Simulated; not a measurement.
{"formula": "ScAl3N4", "space_group": "Cm", "property": "Bader charges", "method": {"name": "r²SCAN, with Bader's analysis of the density", "program": "our DFT code", "known_error": "In our tests on over 100 crystals, our DFT code's and VASP's mean charges of an element differed by 0.01 e in the median, and by about 0.3 e at most, in perchlorates, where our DFT code's match a calculation with all the electrons."}, "notes": ["Sites are numbered by element in the order of the structure's list, and are given only where an element's atoms differ by 0.05 e or more.", "A Bader charge is not an oxidation state: in a salt it's usually smaller, and in an alloy it also counts how the atoms share the space.", "Our own script averages the atoms' charges, and gives any maximum of the density on a bond between two like atoms of a non-metal or metalloid to those atoms.", "The remaining notes are on the crystal's structure and ground state.", "The gap in r²SCAN is typically 20 to 30% too narrow, by our tests."], "values": {"mean_charges_e": {"Sc": 1.87, "Al": 2.48, "N": -2.32}, "charges_of_unlike_sites_e": {"N1": -2.34, "N2": -2.47, "N3": -2.15, "N4": -2.33}, "mean_basin_volumes_Å3": {"Sc": 9.2, "Al": 4.0, "N": 17.4}}, "structure": {"cell": {"a": 11.564, "b": 3.205, "c": 5.596, "beta": 118.94}, "sites": [["Sc", "2a", 0, 0, 0], ["Al", "2a", 0.2402, 0, 0.8994], ["Al", "2a", 0.4946, 0, 0.4882], ["Al", "2a", 0.7479, 0, 0.4151], ["N", "2a", 0.052, 0, 0.6956], ["N", "2a", 0.3007, 0, 0.2941], ["N", "2a", 0.5628, 0, 0.2479], ["N", "2a", 0.7946, 0, 0.7943]], "relaxed_in": "r²SCAN", "starting_structure": "an ordered model of a disordered alloy, made by putting other elements into a structure from the Materials Project or the Crystallography Open Database and relaxing it with the learned potential PET-OMat"}, "ground_state": {"method": "r²SCAN", "program": "our DFT code", "energy_above_hull_meV_per_atom": 157, "magnetic_order": "none"}, "run_times": {"this_property": ["Our DFT code, r²SCAN single point with Bader charges (8 atoms, 480 k-points): 12 s on 4 vCPUs (AMD EPYC)."]}}